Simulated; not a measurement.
{"subject": "A step of wet etching: the Ge–Ge bond of Ge(GeH₃)(OH)₂–GeH₃, attacked in water by NH₂O⁻, with 3 further water molecules", "context": "The cluster is a free molecule that stands for one site of germanium, with no lattice to hold it. The etchant is met in alkalis with hydroxylamine. Clusters and etchants are crossed systematically, so this needn't be a workable etch, and one step's rate isn't a film's etch rate.", "cluster_smiles": "[OH][Ge:1]([OH])([GeH3])[GeH3:2]", "etchant_smiles": "[O-:3]N", "numbered_atoms": "1 is the centre, 2 leaves it, and 3 or an atom like it attacks. Protons on N, O, S and halogens are free to move, so the names are of the starting forms.", "total_charge": -1, "method": {"search": "A learned potential (OrbMol-v2), with a correction for the solvent that we fitted to DFT, searched at random for the complexes, intermediates and saddles, with protons passing directly or by way of the other molecules. It kept only paths on which the named etchant breaks the named bond, though a water may bind the centre too, and which leave the cluster's other bonds whole. So an attack by another of the molecules, on another bond or on a capping group may be faster. Most of that search ran on a quicker network that we taught to copy the potential, which then refined the lowest. All structures are closed shells, so no path by way of radicals, or of the solid's own electrons and holes, was searched.", "structures_and_vibrations": "B3LYP-D4 in PySCF, in a C-PCM continuum of water with SMD's radii (but at least 2 Å for metals), then converged the lowest candidates, followed each saddle downhill to both its ends by relaxations in short steps, and gave the vibrations, by differences of its forces. Its basis is def2-SVP on H to F, and def2-TZVP on heavier atoms without the main groups' f functions, with diffuse functions on N, chalcogens and halogens. Every structure, vibration and energy here is from DFT or beyond. ", "energies": "Final energies are single points by PySCF, in the def2-TZVPD basis with density fitting, in SMD's continuum of water at 25 °C, with SMD18's radii for Br and I and at least 2 Å for each metal. Elements past Kr have def2's scalar-relativistic core potentials, and there is no other relativity, no spin–orbit coupling and no counterpoise correction. The second continuum is C-PCM, with 1.2 times the van der Waals radii (1.32 Å for H, and at least 2.4 Å for metals) and no surface tensions. The values in a vacuum are on the same structures. There most ions with two or more negative charges don't bind their last electrons, which only the basis holds in. CCSD(T) is a composite estimate of its basis limit in a vacuum, with ωB97M-V's solvation energy added: Hartree–Fock in quadruple zeta, MP2's correlation extrapolated from triple and quadruple zeta (both by PySCF), and Psi4's DLPNO-CCSD(T) less its local MP2 in triple zeta, with its normal cut-offs, but for a tight one on pairs and looser ones on triples. The bases are jun-cc-pV(n+d)Z for H, B to F and Al to Cl, cc-pwCVnZ for the d block, and aug-cc-pwCVnZ less its highest diffuse shell for the heavier p block, with core potentials from Cu on. The d block's outer cores and the heavier p block's d shells are correlated, and other cores are frozen. On 14 small reactions of ours, the local approximation was 0.014 eV (0.6% of their mean size) from canonical CCSD(T) on average, and at most 0.04 eV (3%), and bound every complex a little too weakly.", "charges_and_bond_orders": "Charges, Wiberg's bond orders (both in intrinsic atomic orbitals) and frontier levels are ωB97M-V's in SMD. Atoms are numbered by their lines in that point's own structure, and angles are in degrees.", "free_energies": "A free energy adds to each method's energy the zero-point and thermal terms of a rigid rotor and harmonic oscillator, with Grimme's free-rotor entropy for soft modes, at 1 mol/L. Each state is the lowest arrangement that was found for it, with no symmetry number or entropy of conformers, so values are for one bond. Changes of conformer and of hydrogen bonds, the moves of protons away from an intermediate's centre or within the reactants' and products' complexes, and a metal's uptake of water are all taken to be fast.", "barriers_and_rates": "The barrier is the largest rise in free energy along the path, from the separate reactants, their complex, or any intermediate that is reached before that rise's top. B3LYP-D4, with estimated thermal terms, judges which minima off the path are so reached. But where such a minimum seemed deep enough to raise the barrier, and its way in lay within about 30 kJ/mol of that top, ωB97M-V at 25 °C settles it for all methods. Every method's barrier is along the path that is lowest by ωB97M-V, which needn't be its own lowest. Rates are Eyring's, with no tunnelling or recrossing. The continuum is that of pure water at 25 °C at every temperature, which is a rough stand-in for a hot or concentrated bath, and its own entropy is counted in the energy. Bringing molecules together costs a gas's entropy here, so a barrier from the separate reactants probably grows too fast with temperature, by roughly 15 kJ/mol in 100 K, and these rates give no reliable activation energy."}, "known_errors": "These calculations missed their check against measurements, in every method. On 31 measured rates of molecules in water, ωB97M-V's barriers are 13 kJ/mol (17%) off on average, which is over a hundredfold in rate. It orders 49 of 53 clearly different pairs of molecules' rates rightly, but its differences are about as far off as the measured ones are large. Against 19 etch rates of Si, Ge and their compounds, each taken as one site's barrier, it's 27 kJ/mol (30%) off, and orders only 16 of 21 clear pairs rightly, so it doesn't predict selectivities. Its 22 activation energies are 30 kJ/mol (51%) too low on average. No molecule tested an oxidation, fluoride's attack on Si, or any bond of Si or Ge but Si–O, and nothing tested HfO₂, ZrO₂, a low-k film or any III–V compound but AlN. For bonds of Ge, ωB97M-V rightly makes SiGe slower than Si in TMAH, but with a barrier 40 kJ/mol (46%) too high. That of Ge in H₂O₂ is 57 (83%) too high, which wrongly makes it slower than Si there, though it really etches far faster. In our own tests, three new searches in place of the one, with an earlier and less thorough way of following them up, moved 102 barriers by 4 kJ/mol (6%) on average, 13 of them by over 10, and by at most 26. Converging and vibrating the structures again in a triple-zeta basis on every atom moved 21 smaller cases' barriers by 1.2 kJ/mol (1.4%) on average, and by at most 4. The forces leave out the grid's response. Adding it, on a finer grid, moved 34 structures' free energies by 0.3 kJ/mol on average (0.4% of a typical barrier), and by at most 3.", "separate_reactants": {"about": "The zero of every level is the cluster alone at 1 mol/L, and the etchant together with its waters at 1 mol/L, each in the continuum. The etchant's waters are arranged as in a further search, for forms with fewer hydrogen bonds, whose softer vibrations lower the free energy. ", "cluster": {"centre": "Ge2", "centre's_charge": 0.92, "centre's_neighbours": [{"atoms": "Ge2–Ge5", "group": "GeH₃, which leaves", "length_ang": 2.448, "bond_order": 0.93, "charge": 0.25}, {"atoms": "Ge2–O1", "group": "OH", "length_ang": 1.833, "bond_order": 0.74, "charge": -0.89, "hydrogen_bonds_accepted": 0, "angle_from_the_leaving_atom": 109}, {"atoms": "Ge2–O3", "group": "OH", "length_ang": 1.833, "bond_order": 0.74, "charge": -0.89, "hydrogen_bonds_accepted": 0, "angle_from_the_leaving_atom": 109}, {"atoms": "Ge2–Ge4", "group": "GeH₃", "length_ang": 2.439, "bond_order": 0.95, "charge": 0.28, "angle_from_the_leaving_atom": 123}], "highest_filled_eV": -9.224, "lowest_empty_eV": 0.907}, "etchant_with_its_waters": {"molecules": "H₂NO⁻ + 3 H₂O", "highest_filled_eV": -8.154, "imaginary_modes_counted_as_real_per_cm": ["20i"]}}, "mechanism": "associative: the centre takes a new group, and the bond breaks afterwards", "lowest_path_found": [{"point": "the reactants' complex", "molecules": "Ge₃H₇O₂⁻ + H₃NO + 3 H₂O", "free_energy_at_25_C_kJ_per_mol": {"ωB97M-V": 6.1, "PBE0-D3(BJ)": -1.2, "r²SCAN-D4": -3.6, "LC-ωPBE-D3(BJ)": 5.7, "ωB97M-V in C-PCM": -5.6}, "energy_without_thermal_terms_by_ωB97M-V_kJ_per_mol": -68.9, "centre": "Ge2", "centre's_charge": 0.91, "centre's_neighbours": [{"atoms": "Ge2–Ge5", "group": "GeH₃, which leaves", "length_ang": 2.45, "bond_order": 0.92, "charge": 0.23}, {"atoms": "Ge2–O1", "group": "OH", "length_ang": 1.848, "bond_order": 0.7, "charge": -0.89, "hydrogen_bonds_accepted": 1, "angle_from_the_leaving_atom": 105}, {"atoms": "Ge2–O3", "group": "O", "length_ang": 1.772, "bond_order": 0.89, "charge": -0.96, "hydrogen_bonds_accepted": 3, "angle_from_the_leaving_atom": 113}, {"atoms": "Ge2–Ge4", "group": "GeH₃", "length_ang": 2.453, "bond_order": 0.91, "charge": 0.21, "angle_from_the_leaving_atom": 117}]}, {"point": "held point 1", "what": "No lower saddle was found for this part, in which Ge2–O6 forms. In its place this is the structure relaxed with Ge2–O6 held apart, from which DFT falls to the bonded side when it's let go.", "force_left_on_that_bond_eV_per_ang": 0.02, "free_energy_at_25_C_kJ_per_mol": {"ωB97M-V": 27.2, "PBE0-D3(BJ)": 22.9, "r²SCAN-D4": 19.6, "LC-ωPBE-D3(BJ)": 27.7, "ωB97M-V in C-PCM": 29.4}, "energy_without_thermal_terms_by_ωB97M-V_kJ_per_mol": -44.1, "centre": "Ge2", "centre's_charge": 0.92, "centre's_neighbours": [{"atoms": "Ge2–Ge5", "group": "GeH₃, which leaves", "length_ang": 2.446, "bond_order": 0.93, "charge": 0.24}, {"atoms": "Ge2–O1", "group": "OH", "length_ang": 1.835, "bond_order": 0.73, "charge": -0.89, "hydrogen_bonds_accepted": 0, "angle_from_the_leaving_atom": 102}, {"atoms": "Ge2–O3", "group": "OH", "length_ang": 1.816, "bond_order": 0.75, "charge": -0.89, "hydrogen_bonds_accepted": 1, "angle_from_the_leaving_atom": 112}, {"atoms": "Ge2–Ge4", "group": "GeH₃", "length_ang": 2.454, "bond_order": 0.93, "charge": 0.24, "angle_from_the_leaving_atom": 119}, {"atoms": "Ge2–O6", "group": "O(N)", "length_ang": 3.459, "bond_order": 0, "charge": -0.71, "hydrogen_bonds_accepted": 2, "angle_from_the_leaving_atom": 89}]}, {"point": "intermediate 1", "what": "an adduct", "molecules": "Ge₃H₁₀NO₃⁻ + 3 H₂O", "free_energy_at_25_C_kJ_per_mol": {"ωB97M-V": 16.7, "PBE0-D3(BJ)": 19.4, "r²SCAN-D4": 13.2, "LC-ωPBE-D3(BJ)": 22.5, "ωB97M-V in C-PCM": 5.8}, "energy_without_thermal_terms_by_ωB97M-V_kJ_per_mol": -61.4, "centre": "Ge2", "centre's_charge": 0.94, "centre's_neighbours": [{"atoms": "Ge2–Ge5", "group": "GeH₃, which leaves", "length_ang": 2.445, "bond_order": 0.91, "charge": 0.22}, {"atoms": "Ge2–O1", "group": "OH", "length_ang": 1.846, "bond_order": 0.7, "charge": -0.87, "hydrogen_bonds_accepted": 1, "angle_from_the_leaving_atom": 121}, {"atoms": "Ge2–O3", "group": "OH", "length_ang": 1.958, "bond_order": 0.53, "charge": -0.9, "hydrogen_bonds_accepted": 1, "angle_from_the_leaving_atom": 92}, {"atoms": "Ge2–Ge4", "group": "GeH₃", "length_ang": 2.446, "bond_order": 0.92, "charge": 0.21, "angle_from_the_leaving_atom": 124}, {"atoms": "Ge2–O6", "group": "O(N)", "length_ang": 2.11, "bond_order": 0.38, "charge": -0.65, "hydrogen_bonds_accepted": 1, "angle_from_the_leaving_atom": 84}]}, {"point": "saddle 1", "what": "Between the two ends of its descents, Ge2–Ge5 breaks.", "unstable_mode_per_cm": "41i", "that_mode_mostly_changes": ["Ge2–Ge5"], "free_energy_at_25_C_kJ_per_mol": {"ωB97M-V": 56.7, "PBE0-D3(BJ)": 64.2, "r²SCAN-D4": 58.3, "LC-ωPBE-D3(BJ)": 75.9, "ωB97M-V in C-PCM": 47.8}, "energy_without_thermal_terms_by_ωB97M-V_kJ_per_mol": -13.4, "centre": "Ge2", "centre's_charge": 1.28, "centre's_neighbours": [{"atoms": "Ge2–Ge5", "group": "GeH₃, which leaves", "length_ang": 3.365, "bond_order": 0.17, "charge": -0.38}, {"atoms": "Ge2–O1", "group": "OH", "length_ang": 1.807, "bond_order": 0.75, "charge": -0.88, "hydrogen_bonds_accepted": 0, "angle_from_the_leaving_atom": 79}, {"atoms": "Ge2–O3", "group": "OH", "length_ang": 1.797, "bond_order": 0.77, "charge": -0.89, "hydrogen_bonds_accepted": 0, "angle_from_the_leaving_atom": 83}, {"atoms": "Ge2–Ge4", "group": "GeH₃", "length_ang": 2.434, "bond_order": 0.9, "charge": 0.24, "angle_from_the_leaving_atom": 80}, {"atoms": "Ge2–O6", "group": "O(N)", "length_ang": 1.876, "bond_order": 0.59, "charge": -0.6, "hydrogen_bonds_accepted": 1, "angle_from_the_leaving_atom": 170}]}, {"point": "intermediate 2", "what": "an intermediate with the bond broken and a new group on the centre", "molecules": "Ge₂H₇NO₃ + GeH₃⁻ + 3 H₂O", "free_energy_at_25_C_kJ_per_mol": {"ωB97M-V": 47.4, "PBE0-D3(BJ)": 51.6, "r²SCAN-D4": 47.0, "LC-ωPBE-D3(BJ)": 66.3, "ωB97M-V in C-PCM": 41.3}, "energy_without_thermal_terms_by_ωB97M-V_kJ_per_mol": -23.6, "centre": "Ge2", "centre's_charge": 1.34, "centre's_neighbours": [{"atoms": "Ge2–Ge5", "group": "GeH₃, which leaves", "length_ang": 4.225, "bond_order": 0, "charge": -0.4}, {"atoms": "Ge2–O1", "group": "OH", "length_ang": 1.788, "bond_order": 0.8, "charge": -0.9, "hydrogen_bonds_accepted": 0, "angle_from_the_leaving_atom": 148}, {"atoms": "Ge2–O3", "group": "OH", "length_ang": 1.787, "bond_order": 0.8, "charge": -0.88, "hydrogen_bonds_accepted": 0, "angle_from_the_leaving_atom": 50}, {"atoms": "Ge2–Ge4", "group": "GeH₃", "length_ang": 2.444, "bond_order": 0.9, "charge": 0.25, "angle_from_the_leaving_atom": 75}, {"atoms": "Ge2–O6", "group": "O(N)", "length_ang": 1.855, "bond_order": 0.62, "charge": -0.6, "hydrogen_bonds_accepted": 1, "angle_from_the_leaving_atom": 94}]}, {"point": "saddle 2", "what": "Between the two ends of its descents, H12 moves from O3 to Ge5.", "unstable_mode_per_cm": "1384i", "that_mode_mostly_changes": ["O3–H12", "Ge5–H12"], "free_energy_at_25_C_kJ_per_mol": {"ωB97M-V": 78.0, "PBE0-D3(BJ)": 75.5, "r²SCAN-D4": 62.6, "LC-ωPBE-D3(BJ)": 87.7, "ωB97M-V in C-PCM": 61.8}, "energy_without_thermal_terms_by_ωB97M-V_kJ_per_mol": 20.6, "centre": "Ge2", "centre's_charge": 1.31, "centre's_neighbours": [{"atoms": "Ge2–Ge5", "group": "GeH₄, which leaves", "length_ang": 4.114, "bond_order": 0, "charge": -0.07}, {"atoms": "Ge2–O1", "group": "OH", "length_ang": 1.823, "bond_order": 0.71, "charge": -0.87, "hydrogen_bonds_accepted": 1, "angle_from_the_leaving_atom": 128}, {"atoms": "Ge2–O3", "group": "O", "length_ang": 1.749, "bond_order": 0.93, "charge": -0.94, "hydrogen_bonds_accepted": 2, "angle_from_the_leaving_atom": 44}, {"atoms": "Ge2–Ge4", "group": "GeH₃", "length_ang": 2.441, "bond_order": 0.9, "charge": 0.24, "angle_from_the_leaving_atom": 75}, {"atoms": "Ge2–O6", "group": "O(N)", "length_ang": 1.852, "bond_order": 0.64, "charge": -0.64, "hydrogen_bonds_accepted": 0, "angle_from_the_leaving_atom": 122}], "other_changing_bonds": [{"atoms": "O3–H12", "length_ang": 1.301, "bond_order": 0.33}, {"atoms": "Ge5–H12", "length_ang": 1.795, "bond_order": 0.6}], "other_imaginary_modes_counted_as_real_per_cm": ["14i"]}, {"point": "the products' complex", "molecules": "Ge₂H₆NO₃⁻ + GeH₄ + 3 H₂O", "free_energy_at_25_C_kJ_per_mol": {"ωB97M-V": 4.5, "PBE0-D3(BJ)": 17.7, "r²SCAN-D4": 4.1, "LC-ωPBE-D3(BJ)": 9.2, "ωB97M-V in C-PCM": -0.2}, "energy_without_thermal_terms_by_ωB97M-V_kJ_per_mol": -61.9, "centre": "Ge2", "centre's_charge": 1.31, "centre's_neighbours": [{"atoms": "Ge2–Ge5", "group": "GeH₄, which leaves", "length_ang": 4.184, "bond_order": 0, "charge": 0.39}, {"atoms": "Ge2–O1", "group": "OH", "length_ang": 1.824, "bond_order": 0.72, "charge": -0.91, "hydrogen_bonds_accepted": 0}, {"atoms": "Ge2–O3", "group": "O", "length_ang": 1.738, "bond_order": 0.98, "charge": -1.02, "hydrogen_bonds_accepted": 2}, {"atoms": "Ge2–Ge4", "group": "GeH₃", "length_ang": 2.443, "bond_order": 0.89, "charge": 0.21}, {"atoms": "Ge2–O6", "group": "O(N)", "length_ang": 1.861, "bond_order": 0.61, "charge": -0.65, "hydrogen_bonds_accepted": 0}]}], "barrier": {"at_25_C_kJ_per_mol": {"ωB97M-V": 78.0, "PBE0-D3(BJ)": 76.7, "r²SCAN-D4": 66.3, "LC-ωPBE-D3(BJ)": 87.7, "ωB97M-V in C-PCM": 67.4}, "range_over_the_methods_kJ_per_mol": 21.4, "that_range_as_percent_of_ωB97M-V's_barrier": 27, "by_ωB97M-V_it_runs": "from the separate reactants to saddle 2", "its_parts_by_ωB97M-V_kJ_per_mol": {"energy_in_a_vacuum": -56.4, "the_continuum": 77.0, "zero_point_energy": -0.8, "thermal_enthalpy": -2.6, "minus_T_times_entropy": 60.7}, "the_same_rise_by_the_structures'_B3LYP-D4_kJ_per_mol": 80.8}, "rates": [{"celsius": 25, "barrier_by_ωB97M-V_kJ_per_mol": 78.0, "log10_of_the_rate_per_second_with_1_mol_per_L_of_etchant": {"ωB97M-V": -0.9, "PBE0-D3(BJ)": -0.6, "r²SCAN-D4": 1.2, "LC-ωPBE-D3(BJ)": -2.6, "ωB97M-V in C-PCM": 1.0}, "log10_of_the_dilute_rate_constant_from_the_separate_reactants_by_ωB97M-V_L_per_mol_s": -0.9}, {"celsius": 80, "barrier_by_ωB97M-V_kJ_per_mol": 89.2, "log10_of_the_rate_per_second_with_1_mol_per_L_of_etchant": {"ωB97M-V": -0.3, "PBE0-D3(BJ)": 0.0, "r²SCAN-D4": 1.9, "LC-ωPBE-D3(BJ)": -1.8, "ωB97M-V in C-PCM": 2.1}}], "net_reaction": {"about": "That bond's reaction with the neutral reagent, between separate molecules in the continuum with no explicit water, each at 1 mol/L but for water, which is pure. Against eight measured equilibria, ωB97M-V's net reactions are 28 kJ/mol (109%) too favourable for the four in which HF replaces a borate's OH, and 6 (47%) off on average for the rest.", "smiles": "NO + [OH][Ge]([OH])([GeH3])[GeH3] >> N[O][Ge]([OH])([OH])[GeH3] + [GeH4]", "free_energy_at_25_C_kJ_per_mol": {"ωB97M-V": -17.1, "PBE0-D3(BJ)": -4.3, "r²SCAN-D4": -18.7, "LC-ωPBE-D3(BJ)": -12.1, "CCSD(T)": -14.1, "ωB97M-V in C-PCM": -19.6}, "energy_without_thermal_terms_by_ωB97M-V_kJ_per_mol": -9.5}, "other_saddles_or_held_points": {"about": "These are the structures' own B3LYP-D4 energies, with no thermal terms, above the reactants' complex. None is on the paths above.", "list": [{"between": ["the products' complex", "an intermediate with the bond broken and a new group on the centre"], "is_a_saddle": true, "energy_kJ_per_mol": 115.0, "changing_bonds_ang": ["Ge–H 1.84", "N–H 1.37"]}, {"between": ["intermediate 2", "an intermediate with the bond broken and a new group on the centre"], "is_a_saddle": true, "energy_kJ_per_mol": 117.4, "changing_bonds_ang": ["O–H 1.20", "N–H 1.10", "O–H 1.23", "O–H 1.53"]}]}, "starts_in_the_search": 8457, "series": ["Ge–GeH₃, with OH or GeH₃ on the centre, in which what changes is the number of GeH₃ groups on the centre", "Ge(GeH₃)–GeH₃, with H or OH on the centre, in which what changes is the number of OH groups on the centre", "Ge(GeH₃)–GeH₃, with OH or F on the centre, in which what changes is the number of F groups on the centre", "M(OH)₂ with two M′H₃ groups, one of which leaves, in which what changes is the elements M and M′", "Ge(GeH₃)(OH)₂–GeH₃ with each etchant"], "structures_ang": {"the separate cluster": ["O -1.349 -1.132 1.211", "Ge -0.415 0.057 0.174", "O -1.645 1.314 -0.341", "Ge 1.050 1.229 1.732", "Ge 0.430 -1.097 -1.813", "H -1.805 -1.797 0.670", "H -2.152 1.022 -1.116", "H 0.211 1.858 2.860", "H 2.054 0.228 2.332", "H 1.812 2.332 0.977", "H 1.154 -0.086 -2.721", "H 1.410 -2.206 -1.389", "H -0.755 -1.722 -2.577"], "the reactants' complex": ["O -0.844 -1.577 -0.434", "Ge -0.789 0.264 -0.283", "O 0.831 0.622 0.339", "Ge -1.025 1.178 -2.547", "Ge -2.566 0.806 1.313", "O 2.568 -1.017 -0.688", "N 1.780 -2.081 -1.221", "O -0.528 -2.418 2.205", "O 1.105 -0.199 2.801", "O 1.837 2.874 -0.611", "H 0.051 -1.859 -0.782", "H 1.894 -0.369 -0.284", "H 0.019 0.538 -3.489", "H -2.429 0.904 -3.128", "H -0.797 2.706 -2.549", "H -3.757 -0.164 1.159", "H -3.081 2.240 1.067", "H -2.049 0.722 2.764", "H 2.170 -2.946 -0.835", "H 1.975 -2.110 -2.227", "H -0.696 -2.196 1.259", "H 0.040 -1.674 2.507", "H 0.629 0.429 3.364", "H 0.999 0.164 1.857", "H 1.224 3.145 -1.310", "H 1.440 2.020 -0.250"], "held point 1": ["O -2.866 1.420 1.511", "Ge -1.473 0.782 0.500", "O -0.273 0.274 1.764", "Ge -0.544 2.591 -0.872", "Ge -2.475 -1.149 -0.618", "O 1.609 -0.227 -0.703", "N 2.042 0.332 0.536", "O 2.864 0.881 -2.643", "O 1.173 -2.746 -0.082", "O -0.419 -2.374 2.294", "H -2.661 2.288 1.893", "H 0.693 0.325 1.381", "H 0.844 3.011 -0.353", "H -1.488 3.811 -0.811", "H -0.425 2.131 -2.336", "H -2.910 -2.207 0.416", "H -1.476 -1.782 -1.602", "H -3.718 -0.680 -1.401", "H 2.398 1.277 0.350", "H 2.852 -0.204 0.869", "H 3.655 0.349 -2.809", "H 2.382 0.410 -1.867", "H 0.622 -2.697 0.726", "H 1.320 -1.781 -0.343", "H -1.318 -2.645 2.056", "H -0.408 -1.390 2.144"], "intermediate 1": ["O 0.487 -0.009 1.789", "Ge -0.191 0.396 0.120", "O -1.946 0.767 0.907", "Ge 0.327 2.671 -0.614", "Ge -1.094 -1.350 -1.333", "O 1.673 -0.265 -0.615", "N 2.732 -0.121 0.332", "O 2.394 0.605 -2.996", "O -3.230 -1.423 1.709", "O -0.736 -2.300 2.713", "H 1.463 -0.102 1.628", "H -1.880 1.428 1.613", "H 1.800 3.024 -0.305", "H -0.569 3.738 0.059", "H 0.138 2.802 -2.143", "H -2.629 -1.268 -1.491", "H -0.751 -2.746 -0.767", "H -0.472 -1.256 -2.743", "H 3.274 0.710 0.069", "H 3.358 -0.920 0.195", "H 1.892 1.420 -3.139", "H 2.099 0.285 -2.088", "H -2.782 -0.581 1.402", "H -3.475 -1.882 0.892", "H -1.647 -2.119 2.395", "H -0.236 -1.504 2.409"], "saddle 1": ["O -0.229 2.150 -1.732", "Ge -0.244 0.665 -0.703", "O -1.956 0.265 -0.334", "Ge 1.564 0.170 0.849", "Ge -0.748 3.060 1.607", "O 0.055 -0.420 -2.204", "N -0.021 -1.815 -1.880", "O -0.327 -2.909 0.679", "O -2.007 -1.212 1.985", "O 2.662 0.082 -2.982", "H -0.291 2.905 -1.119", "H -2.042 -0.210 0.530", "H 2.520 1.371 0.786", "H 0.982 0.008 2.259", "H 2.298 -1.114 0.411", "H 0.184 3.832 2.654", "H -1.812 4.248 1.465", "H -1.579 2.263 2.716", "H 0.829 -2.232 -2.273", "H -0.796 -2.183 -2.442", "H -0.193 -2.466 -0.207", "H 0.552 -2.917 1.086", "H -2.844 -1.674 2.140", "H -1.406 -1.890 1.580", "H 3.127 0.100 -2.132", "H 1.721 -0.076 -2.738"], "intermediate 2": ["O -0.749 2.618 -0.289", "Ge 0.213 1.114 -0.195", "O 1.854 1.715 -0.567", "Ge -0.100 -0.332 1.750", "Ge 3.975 -0.720 0.384", "O -0.144 0.202 -1.770", "N -1.477 -0.330 -1.828", "O 1.546 -1.984 -2.158", "O -3.069 2.348 1.131", "O -3.396 -0.181 0.195", "H -3.182 -0.860 0.853", "H 2.552 1.049 -0.304", "H -0.569 -1.699 1.234", "H 1.255 -0.450 2.460", "H -1.152 0.300 2.672", "H 3.259 -2.122 0.047", "H 5.418 -1.213 -0.107", "H 4.221 -1.103 1.919", "H -1.586 2.559 0.241", "H -1.360 -1.322 -2.057", "H 0.999 -1.178 -2.026", "H 2.148 -1.990 -1.391", "H -3.235 1.406 0.867", "H -2.855 2.309 2.075", "H -1.901 0.101 -2.656", "H -2.665 -0.239 -0.483"], "saddle 2": ["O -1.280 1.253 -0.639", "Ge -0.186 -0.064 -0.011", "O 1.425 0.313 -0.579", "Ge -1.079 -2.292 -0.455", "Ge 2.786 -2.044 -2.055", "O -0.069 0.262 1.807", "N -1.329 0.174 2.495", "O -0.191 3.736 0.069", "O -3.574 0.512 0.855", "O 2.433 2.704 0.003", "H 2.091 1.784 -0.199", "H 2.007 -0.672 -1.198", "H -2.570 -2.328 -0.079", "H -0.904 -2.594 -1.952", "H -0.295 -3.311 0.387", "H 2.682 -3.454 -1.366", "H 2.245 -2.391 -3.491", "H 4.332 -1.978 -2.340", "H -2.192 1.109 -0.297", "H -1.331 0.972 3.137", "H 0.754 3.467 0.088", "H -0.654 2.903 -0.175", "H -3.826 -0.360 0.515", "H -2.841 0.324 1.506", "H -1.266 -0.660 3.088", "H 2.829 2.635 0.885"], "the products' complex": ["O 2.510 -0.789 0.645", "Ge 0.688 -0.711 0.654", "O 0.215 0.948 0.864", "Ge -0.242 -2.029 -1.180", "Ge 0.943 1.747 -2.722", "O 0.418 -1.649 2.239", "N -0.979 -1.871 2.495", "O 2.540 2.179 1.088", "O -3.104 -0.910 0.830", "O -2.100 1.530 -0.145", "H -1.175 1.326 0.228", "H 1.655 0.493 -2.192", "H -0.963 -3.263 -0.609", "H -1.227 -1.181 -1.997", "H 0.914 -2.491 -2.088", "H 1.519 2.116 -4.103", "H -0.562 1.464 -2.868", "H 1.156 2.920 -1.752", "H 2.853 0.112 0.805", "H -1.153 -1.462 3.418", "H 2.674 2.379 2.025", "H 1.608 1.796 1.034", "H -2.793 -0.056 0.452", "H -2.340 -1.234 1.370", "H -1.075 -2.884 2.618", "H -1.983 1.519 -1.107"]}, "run_times": ["search by a learned potential (OrbMol-v2) plus a model of solvation (26 atoms): 658 s on 32 vCPUs (AMD EPYC).", "convergence of saddles, with the descents to their ends, by B3LYP-D4 in C-PCM water, in PySCF, 5 runs (26 atoms): 790 to 1,201 s each on 8 vCPUs (AMD EPYC, Intel Xeon).", "relaxation of the lowest candidates by B3LYP-D4 in C-PCM water, in PySCF, 4 runs (26 atoms): 561 to 738 s each on 8 vCPUs (AMD EPYC, Intel Xeon).", "vibrations by B3LYP-D4 in C-PCM water, in PySCF, 7 runs (26 atoms): 519 to 1,269 s each on 32 vCPUs (AMD EPYC).", "def2-TZVPD single points in PySCF, in four functionals in SMD water, and in ωB97M-V also in C-PCM and a vacuum, 9 runs (26 atoms): 476 to 1,004 s each on 8 vCPUs (AMD EPYC, Intel Xeon).", "search by a learned potential (OrbMol-v2) plus a model of solvation, 3 runs (13 atoms): 85 to 217 s each on 16 vCPUs (AMD EPYC, Intel Xeon).", "relaxation of the lowest candidates by B3LYP-D4 in C-PCM water, in PySCF, 5 runs (5 to 13 atoms): 22 to 264 s each on 4 vCPUs (AMD EPYC, Intel Xeon).", "vibrations by B3LYP-D4 in C-PCM water, in PySCF, 2 runs (13 atoms): 175 to 180 s each on 16 vCPUs (AMD EPYC, Intel Xeon).", "vibrations by B3LYP-D4 in C-PCM water, in PySCF, 3 runs (5 to 13 atoms): 15 to 181 s each on 4 vCPUs (AMD EPYC).", "search by a learned potential (OrbMol-v2) plus a model of solvation, 2 runs (5 atoms): 15 to 72 s each on 4 vCPUs (AMD EPYC).", "def2-TZVPD single points in PySCF, in four functionals in SMD water, and in ωB97M-V also in C-PCM and a vacuum, 5 runs (5 to 13 atoms): 25 to 229 s each on 4 vCPUs (AMD EPYC)."]}